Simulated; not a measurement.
{"formula": "Ti3N2S", "space_group": "P6_3/mmc", "property": "band gap", "method": {"name": "HSE06, without phonons or spin–orbit coupling", "program": "dft", "known_error": "In our tests HSE06 closed several narrow gaps, of up to 0.3 eV, and an optical one of 0.75 eV. A zero can also be false where the real crystal has a lower symmetry."}, "notes": ["The calculation keeps the crystal's symmetry, so it could miss a gap that needs orbitals or charges to order, or atoms to pair."], "structure": {"cell": {"a": 3.08, "c": 16.216}, "sites": [["Ti", "2a", 0, 0, 0], ["Ti", "4f", "1/3", "2/3", 0.1452], ["N", "4f", "1/3", "2/3", 0.5738], ["S", "2b", 0, 0, 0.25]], "relaxed_in": "r²SCAN", "starting_structure": "a calculated one from the Open Quantum Materials Database"}, "values": {"band_gap_eV": 0.0}, "ground_state": {"method": "r²SCAN", "program": "dft", "energy_above_hull_meV_per_atom": 77, "band_gap_eV": 0.0, "magnetic_order": "none"}, "run_times": {"this_property": ["HSE06 single point with band energies (12 atoms, 162 k-points, bands at 5 k-points): 30 s on 16 vCPUs (AMD EPYC).", "HSE06 single point (12 atoms, 162 k-points): 12 s on 16 vCPUs (AMD EPYC).", "Together these used 11 vCPU-minutes."]}}